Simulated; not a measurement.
{"formula": "Rh2IrO6", "space_group": "Pnnm", "property": "Bader charges", "method": {"name": "r²SCAN, with Bader's analysis of the density", "program": "our DFT code", "known_error": "In our tests on over 100 crystals, our DFT code's and VASP's mean charges of an element differed by 0.01 e in the median, and by about 0.3 e at most, in perchlorates, where our DFT code's match a calculation with all the electrons."}, "notes": ["A Bader charge is not an oxidation state: in a salt it's usually smaller, and in an alloy it also counts how the atoms share the space.", "Our own script averages the atoms' charges, and gives any maximum of the density on a bond between two like atoms of a non-metal or metalloid to those atoms.", "Electrons between the atoms, as in an electride, count as an atom's unless the density has a maximum there.", "The values leave out spin–orbit coupling."], "values": {"mean_charges_e": {"Rh": 1.59, "Ir": 1.96, "O": -0.86}, "mean_basin_volumes_Å3": {"Rh": 11.4, "Ir": 11.7, "O": 10.5}}, "structure": {"cell": {"a": 4.306, "b": 5.299, "c": 8.533}, "sites": [["Rh", "4e", 0, 0, 0.1814], ["Ir", "2c", 0, 0.5, 0], ["O", "4g", 0.2122, 0.1636, 0], ["O", "8h", 0.234, 0.6713, 0.1616]], "relaxed_in": "r²SCAN", "starting_structure": "a calculated one from the Alexandria database"}, "ground_state": {"method": "r²SCAN", "program": "our DFT code", "energy_above_hull_meV_per_atom": 98, "magnetic_order": "none"}, "notes_on_the_results": {"notes": ["The remaining notes are on the crystal's structure and ground state.", "The crystal lies 98 meV per atom above another structure of this formula, one built by analogy with a form of Rh₂OsO₆, in space group P4_2/mnm."]}, "run_times": {"this_property": ["Our DFT code, r²SCAN single point with Bader charges (18 atoms, 448 k-points): 15 s on 16 vCPUs (Intel Xeon)."]}}